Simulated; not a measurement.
{"formula": "HfTiCu4", "space_group": "Cmmm", "property": "magnetic ground state among collinear orders", "method": {"name": "r²SCAN", "program": "dft", "known_error": "On metals with no moment on V to Ni or in an f shell in our tests, it told rightly whether a magnet has a net moment or is an antiferromagnet in 4 of 7, gave moments to 7 of 18 that have no magnetic order, and made weak magnets' moments several times too large. Its competing phases and elements may have used any of our builds. Put on one zero, their energies agreed within 0.13 meV per atom in nine of ten, but about one magnetic run in fifty ended in another state."}, "notes": ["The moments are spins alone, and a site's is that within a sphere whose radius is about 0.4 of its atom's shortest bond.", "A label such as Cu2 counts that element's sites, in the structure's order.", "The values with spin–orbit coupling rest on a further run, with no atom moved and the spins started along c. All the others leave it out.", "r²SCAN can give a metal moments that are too large, or that the real one lacks, and can choose the wrong order."], "caution": "Some of these results are doubtful; see the notes after them.", "values": {"magnetic_order": "antiferromagnetic", "kind_of_order_is_decided_in_this_method": true, "net_moment_μB_per_formula_unit": 0.0, "site_moments_μB": {"Hf": [0.12, -0.12], "Ti": [0.68, -0.68], "Cu2": [0.03, -0.03]}, "with_spin_orbit": {"sizes_of_spin_moments_μB": {"Ti": 0.67}}, "without_it_on_the_same_k_points": {"sizes_of_spin_moments_μB": {"Ti": 0.67}}, "list_of_orders": [{"order": "the ground state's order (spins opposed in none of the Ti–Ti pairs at 4.52 Å and all at 4.71 Å)", "energy_meV_per_magnetic_atom": -11.7}, {"order": "parallel spins", "energy_meV_per_magnetic_atom": 0}, {"order": "spins opposed in half of the Ti–Ti pairs at 4.52 Å and none at 4.71 Å", "energy_meV_per_magnetic_atom": 5.1}, {"order": "spins opposed in all of the Ti–Ti pairs at 4.52 Å and half at 4.71 Å", "energy_meV_per_magnetic_atom": 6.7}]}, "structure": {"cell": {"a": 4.527, "b": 8.26, "c": 4.516}, "sites": [["Hf", "2a", 0, 0, 0], ["Ti", "2c", 0.5, 0, 0.5], ["Cu", "4i", 0, 0.3264, 0], ["Cu", "4j", 0, 0.1796, 0.5]], "relaxed_in": "r²SCAN", "starting_structure": "a calculated one from the Alexandria database"}, "ground_state": {"method": "r²SCAN", "program": "dft", "energy_above_hull_meV_per_atom": 43}, "notes_on_the_results": {"notes": ["By their coarse meshes of k-points, the list's energies can be several meV off.", "Spins are parallel out to 4.52 Å, and opposed in all of the Ti–Ti pairs at 4.71 Å and in none at 6.39 Å. The spins form alternating (010) layers, 4.1 Å apart.", "This is the lowest state found from seven collinear starts. The list's distances and energies, per Ti, are from rougher runs with fewer k-points, on the structure relaxed from parallel spins. With the full k-points, and relaxed only where that promised a gain, this state lies 12.7 meV per Ti below parallel spins. Relaxing this order promised next to no gain, so its structure is the one to which the parallel start relaxed. The list leaves out further states, from +7.9 up."]}}